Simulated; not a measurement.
{"formula": "In2AlN3", "space_group": "Cmc2_1", "property": "point defect", "of": {"defect": "N on Al's site"}, "method": {"name": "DD-RSH-CAM supercell at one k-point, with the atoms held where r²SCAN left them after a search in PBEsol, and corrected for its size", "program": "VASP 6.6.1, with our DFT code for the band gap and the permittivities, and pydefect 0.10.1 for the correction", "known_error": "This sort of defect wasn't checked systematically, but donors' levels deeper than 0.1 eV were 0.4 eV from measured ones on average, and anion vacancies' 0.2 eV."}, "notes": ["Charges from +2 to −2 were calculated, in a supercell of 72 atoms whose images lie 10.2 Å apart. There, at one mean-value k-point, away from Γ, VASP relaxed 16 defect structures with PBEsol, and then, with r²SCAN, the best at each charge that the defect held. A relaxation stops, often at its first step in the second functional, once it is predicted to gain under 4 meV more in the first or 8 meV in the second, and that gain is counted. One that runs out of steps may have up to 50 meV left. The size correction (after Kumagai and Oba) uses a static permittivity of 10.5 to 12.1 by axis.", "Only the nearest neighbours are listed, so longer bonds may be left out.", "The remaining notes are on the crystal's structure and ground state.", "The gap in r²SCAN is typically 20 to 30% too narrow, by our tests."], "caution": "Some of these results are doubtful; see the notes after them.", "values": {"host_band_gap_eV": 2.32, "stable_charges": [2, 1, 0], "further_charges_may_be_stable": true, "transition_levels": [{"charges": "+2/+1", "above_valence_band_eV": 1.09, "below_conduction_band_eV": 1.23}, {"charges": "+1/0", "above_valence_band_eV": null, "below_conduction_band_eV": null}]}, "structure": {"cell": {"a": 10.206, "b": 5.874, "c": 5.442}, "sites": [["In", "8b", 0.1619, 0.1736, 0], ["Al", "4a", 0, 0.341, 0.4976], ["N", "4a", 0, 0.3681, 0.1487], ["N", "8b", 0.1512, 0.1817, 0.601]], "relaxed_in": "r²SCAN", "starting_structure": "a calculated one from the Alexandria database"}, "ground_state": {"method": "r²SCAN", "program": "our DFT code", "energy_above_hull_meV_per_atom": 12, "magnetic_order": "none"}, "notes_on_the_results": {"notes": ["VASP then ran DD-RSH-CAM on three of the defect's structures and on the perfect cell, with the atoms held. Those are the states that were stable in r²SCAN or might become so, and the hybrid hasn't tested any other charge. The valence-band top is the perfect cell's highest level, moved by r²SCAN's step from its k-point to the true top, and the gap of 2.3 eV is DD-RSH-CAM's by our DFT code. DD-RSH-CAM's share of exact exchange falls from 100% at short range to 16% at long range, which is the inverse of the crystal's electronic permittivity, and is half way between at 0.4 Å.", "As the Fermi level rises through the gap, the defect's charge goes from +2 to +1, then 0. (+2/+1) lies 1.09 eV above the valence-band top and 1.23 eV below the conduction-band bottom. (+1/0) isn't settled: at a charge of 0, a further electron may well be held like the one before it, but this method can't show by how much. It isn't known whether the defect can turn negative.", "Counting from the valence-band top, the study from r²SCAN's energies, in HSE06's gap of 2.1 eV, has (+2/+1) at 0.88 eV; (+1/0) not settled. That puts (+2/+1) 1.18 eV below HSE06's conduction-band bottom.", "At a charge of +2, it has 4 N at 1.53 to 1.63 Å, where Al had 4 N at 1.90 Å. At a charge of +1, with one unpaired electron and 60% of the atoms' spin on one N, it has 3 N at 1.44 Å, where Al had 4 N at 1.90 Å (of which 1 N is now 2.57 Å away), and lies 0.5 Å off the site.", "At a charge of 0, DD-RSH-CAM leaves a force of 0.8 eV/Å, net of any in the perfect cell, on an atom of a localised state that misses being stable by 0.37 eV, so that state might gain up to some tenths of an eV by relaxing.", "These further numbers aren't settled. By DD-RSH-CAM's own states, at +2, +1 and 0, (+1/0) lies 0.36 eV inside the conduction band."]}, "run_times": {"this_property": ["Our DFT code, r²SCAN DFPT permittivity and Born charges with their ground state (12 atoms, 144 k-points, 576-point k-mesh for the density and further k-points of its own for the field's response): 1.9 min on 16 vCPUs (AMD EPYC).", "Our DFT code, RPA@r²SCAN dielectric matrix at one q-point with its ground state (12 atoms, 4 k-points, 680 empty bands, 150 eV screening cutoff): 12 s on 16 vCPUs (AMD EPYC).", "Our DFT code, DD-RSH-CAM single point (12 atoms, 90 k-points): 27 s on 16 vCPUs (AMD EPYC).", "Our DFT code, DD-RSH-CAM's screened stand-in single point with band energies (12 atoms, 90 k-points, bands at 1 k-point): 76 s on 16 vCPUs (Intel Xeon).", "Our DFT code, r²SCAN single point (12 atoms, 72 k-points): 8 s on 4 vCPUs (Intel Xeon Platinum 8259CL).", "Our DFT code, HSE06 single point with band energies (12 atoms, 90 k-points, bands at 1 k-point): 50 s on 16 vCPUs (AMD EPYC).", "Our DFT code, r²SCAN single point with band energies (12 atoms, 150 k-points, bands at 4 k-points): 12 s on 4 vCPUs (AMD EPYC).", "Our DFT code, r²SCAN DFPT Γ-point phonons, permittivity and Born charges with their ground state (12 atoms, 144 k-points, 576-point k-mesh for the density and further k-points of its own for the field's response): 8.1 min on 4 vCPUs (Intel Xeon 6975P-C).", "pydefect, finite-size charge corrections, 17 runs: 2 to 5 s each on 4 vCPUs, summing to 40 s.", "Its runs, timed or not, include those on the perfect crystal, and the semilocal search for the defect's structures."]}}